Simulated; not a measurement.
{"formula": "Tm3B5O12", "space_group": "Pmna", "property": "point defect", "of": {"defect": "Ge on B's site", "site": ["B", "4h", 0, 0.4626, 0.8506]}, "method": {"name": "HSE06 supercell at one k-point, with the atoms held where r²SCAN left them after a search in PBEsol, and corrected for its size", "program": "VASP 6.6.1, with our DFT code for the band gap and the permittivities, and pydefect 0.10.1 for the correction", "known_error": "Twenty donors' levels were 0.13 eV from measured ones on average, but the eight deeper than 0.1 eV were 0.3 off and the worst 1.2."}, "notes": ["Only the nearest neighbours are listed, so longer bonds may be left out.", "The remaining notes are on the crystal's structure and ground state.", "The measured crystal that matches it was made under high pressure, and may be only metastable at normal pressure.", "Tm is calculated as trivalent, with its 4f electrons held in the core, so their moment and levels are left out. Its PAW file is pslibrary's, regenerated with an added f projector that was set by agreement with VASP.", "The gap in r²SCAN is usually too narrow, but the 4f levels that are left out, above all Pr's and Tb's, can really lie inside a wide gap, and make the real one narrower still."], "caution": "Some of these results are doubtful; see the notes after them.", "values": {"host_band_gap_eV": 7.17, "stable_charges": null, "transition_levels": [{"charges": "+1/-1", "above_valence_band_eV": 5.13, "below_conduction_band_eV": 2.04}, {"charges": "-1/-3", "above_valence_band_eV": null, "below_conduction_band_eV": null}]}, "structure": {"cell": {"a": 12.738, "b": 4.569, "c": 12.42}, "sites": [["Tm", "4e", 0.1323, 0, 0], ["Tm", "8i", 0.1354, -0.0019, 0.3065], ["B", "4f", 0.3384, 0.5, 0], ["B", "4h", 0, 0.4567, 0.6263], ["B", "4h", 0, 0.4626, 0.8506], ["B", "8i", 0.2019, 0.4678, 0.1509], ["O", "4g", 0.25, 0.3402, 0.25], ["O", "4h", 0, 0.2417, 0.9301], ["O", "4h", 0, 0.2399, 0.3602], ["O", "4h", 0, 0.3034, 0.7386], ["O", "8i", 0.095, 0.3392, 0.1452], ["O", "8i", 0.0959, 0.3346, 0.5743], ["O", "8i", 0.2042, 0.2212, 0.8483], ["O", "8i", 0.2332, 0.3085, 0.4356]], "relaxed_in": "r²SCAN", "starting_structure": "a measured one from the Crystallography Open Database"}, "ground_state": {"method": "r²SCAN", "program": "our DFT code", "energy_above_hull_meV_per_atom": 5, "magnetic_order_without_4f_moments": "none"}, "notes_on_the_results": {"notes": ["Charges from +1 to −3 were calculated, in a supercell of 160 atoms whose images lie 9.1 Å apart. There, at one mean-value k-point, away from Γ, VASP relaxed 20 defect structures with PBEsol, and then, with r²SCAN, the best at each charge that the defect held. A relaxation stops, often at its first step in the second functional, once it is predicted to gain under 4 meV more in the first or 8 meV in the second, and that gain is counted. One that runs out of steps may have up to 50 meV left. The size correction (after Kumagai and Oba) uses a static permittivity of 9.5 to 9.9 by axis. Of three sites it is on the one that is lowest at a charge of +1, by 1.15 and 1.26 eV in PBEsol. Its other charges were started only there, and on another site its levels may differ. Of the four sites that B has, only three were calculated.", "VASP then ran HSE06 on five of the defect's structures and on the perfect cell, with the atoms held. Those are the states that were stable in r²SCAN or might become so, and the hybrid hasn't tested any other charge. The valence-band top is the perfect cell's highest level, moved by r²SCAN's step from its k-point to the true top, and the gap of 7.2 eV is HSE06's by our DFT code. The 4f electrons of Tm are held in the core, so any band edge, level or trapping that they would bring is left out.", "The study in r²SCAN has these doubts. At a charge of −3, but for the move of the conduction-band bottom to HSE06's, electrons are bound hardly more deeply than in the perfect crystal, if at all, and may lie on the host. So that charge isn't counted. Whether a charge more negative than −1 is stable isn't known, since that turns on an energy that this method can't give. The hybrid ran only on its structures, so a level beside a charge of −3 isn't settled here either.", "As the Fermi level rises through the gap, the defect's charge seems to go from +1 to −1, then −3. (+1/−1) lies 5.13 eV above the valence-band top and 2.04 eV below the conduction-band bottom. It takes more than one electron at once (negative U), and there the charge 0 lies 0.64 eV higher. (−1/−3) isn't settled, and came out 6.49 eV above the valence-band top and 0.68 eV below the conduction-band bottom. It takes more than one electron at once, but there the charge −2 lies 0.09 eV higher, so near that a negative U isn't shown.", "Counting from the valence-band top, the study from r²SCAN's energies, in the same gap, has (+1/−1) at 5.10 eV; (−1/−3) at 6.48 eV. Not all of that study's levels are settled.", "At a charge of +1, it has 4 O at 1.69 to 1.77 Å, where B had 4 O at 1.41 to 1.57 Å. At a charge of −1, it has 4 O at 1.88 to 1.98 Å, where B had 4 O at 1.41 to 1.57 Å, and lies 0.5 Å off the site, and one O atom has moved 1.2 Å off its site. At a charge of −3, it has 2 O at 1.84 to 2.24 Å, where B had 4 O at 1.41 to 1.57 Å, and lies 1.2 Å off the site, and one O atom has moved 0.8 Å off its site.", "HSE06 often makes so wide a gap too narrow, by a few tenths of an eV or, in the widest, by over 2 eV, so levels may lie further from one edge or both than is given, and one just inside the true gap may be missed."]}, "run_times": {"this_property": ["Our DFT code, r²SCAN single point (80 atoms, 12 k-points): 53 s on 16 vCPUs (Intel Xeon).", "Our DFT code, HSE06 single point with band energies (80 atoms, 8 k-points, bands at 2 k-points): 10 min on 32 vCPUs (Intel Xeon).", "Our DFT code, r²SCAN single point with band energies (80 atoms, 32 k-points, bands at 4 k-points): 40 s on 16 vCPUs (Intel Xeon).", "Our DFT code, r²SCAN DFPT Γ-point phonons, permittivity and Born charges with their ground state (80 atoms, 12 k-points): 76 min on 16 vCPUs (Intel Xeon).", "pydefect, finite-size charge corrections, 25 runs: 3 to 4 s each on 4 vCPUs (AMD EPYC), summing to 79 s.", "Its runs, timed or not, include those on the perfect crystal, and the semilocal search for the defect's structures."]}}